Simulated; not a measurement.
{"formula": "Mg2SnO4", "space_group": "Pbam", "property": "Seebeck coefficient against doping and temperature", "of": {"carriers": "holes"}, "method": {"name": "Boltzmann equation at a constant relaxation time, on HSE06's bands with spin–orbit coupling, as our own script fitted them to its levels and r²SCAN's", "program": "The DFT code and BoltzTraP2 26.3.1", "known_error": "In our only tests with gaps over 1 eV in r²SCAN, on three oxides and TiCoSb, whose gaps reach 2.2 eV, it fell short of all 14 measured coefficients, typically by a third. Our checks add no k-points between the lines that a note describes, so a value can occasionally be off by several times what they show, above all where many bands cross near an edge, as in a supercell."}, "notes": ["Each mass is that of one parabolic band with as many holes and the same conductivity or Seebeck coefficient.", "The values without an axis are for grains of all orientations side by side.", "While one sign of carrier conducts, the coefficient depends on how the relaxation time changes with energy, and not on its length. The second set of values has scattering in proportion to the density of states, which in doped crystals missed measurements by more, nearly always falling short, and sometimes had the wrong sign.", "Doping only moves the Fermi level in the static crystal's bands, which is crude at 10²¹ per cm³. Phonon drag and polarons are left out, and whether the crystal can be so doped or so heated isn't calculated.", "The remaining notes are on the crystal's structure and ground state.", "The gap in r²SCAN is typically 20 to 30% too narrow, by our tests."], "caution": "Some of these results are doubtful; see the notes after them.", "structure": {"cell": {"a": 5.149, "b": 9.828, "c": 3.069}, "sites": [["Mg", "4g", 0.0191, 0.288, 0], ["Sn", "2b", 0, 0, 0.5], ["O", "4g", 0.2097, 0.0886, 0], ["O", "4h", 0.2196, 0.8243, 0.5]], "relaxed_in": "r²SCAN", "starting_structure": "a calculated one from the Alexandria database"}, "values": {"net_doping_per_cm3": [1e+18, 1e+19, 1e+20, 1e+21], "seebeck_coefficient_microvolt_per_K": {"300 K": [605, 410, 239, 135], "600 K": [777, 579, 385, 211], "900 K": [839, 641, 444, 252]}, "seebeck_coefficient_with_scattering_by_density_of_states_microvolt_per_K": {"300 K": [488, 291, 113, 28], "600 K": [630, 432, 241, 94], "900 K": [720, 522, 327, 153]}, "seebeck_coefficient_by_axis_microvolt_per_K": {"a": {"300 K": [603, 407, 232, 112], "600 K": [757, 559, 365, 193], "900 K": [829, 631, 434, 246]}, "b": {"300 K": [603, 408, 237, 137], "600 K": [776, 578, 384, 211], "900 K": [836, 637, 440, 248]}, "c": {"300 K": [null, null, null, 154], "600 K": [797, 599, 404, 226], "900 K": [858, 660, 462, 270]}}, "conductivity_over_relaxation_time_1e18_per_ohm_m_s": {"300 K": [0.02, 0.2, 1.9, 15], "600 K": [0.015, 0.15, 1.5, 14], "900 K": [0.012, 0.12, 1.2, 12]}, "conductivity_over_relaxation_time_by_axis_1e18_per_ohm_m_s": {"a": {"300 K": [0.013, 0.13, 1.2, 9.2], "600 K": [0.0086, 0.086, 0.84, 7.3], "900 K": [0.0065, 0.065, 0.65, 6.0]}, "b": {"300 K": [0.037, 0.37, 3.4, 28], "600 K": [0.028, 0.28, 2.7, 25], "900 K": [0.022, 0.22, 2.2, 21]}, "c": {"300 K": [null, null, null, 9.2], "600 K": [0.0089, 0.089, 0.89, 8.6], "900 K": [0.008, 0.08, 0.79, 7.8]}}, "fermi_level_below_the_valence_band_top_eV": {"300 K": [-0.1, -0.04, 0.02, 0.12], "600 K": [-0.3, -0.18, -0.06, 0.08], "900 K": [-0.53, -0.35, -0.17, 0.02]}, "conductivity_mass_in_electron_masses": {"300 K": [1.4, 1.4, 1.5, 1.8], "600 K": [1.9, 1.9, 1.9, 2.1], "900 K": [2.3, 2.3, 2.3, 2.4]}, "seebeck_mass_in_electron_masses": {"300 K": [2.4, 2.4, 2.9, 5.3], "600 K": [4.5, 4.5, 4.6, 5.3], "900 K": [4.9, 4.9, 4.9, 5.0]}, "highest_power_factor_over_relaxation_time_1e10_W_per_m_K2_s": {"300 K": 28, "600 K": 61, "900 K": 74}, "doping_at_that_power_factor_per_cm3": {"300 K": 1e+21, "600 K": 1e+21, "900 K": 1e+21}, "seebeck_coefficient_at_that_power_factor_microvolt_per_K": {"300 K": 135, "600 K": 211, "900 K": 252}, "gap_of_these_bands_eV": 4.7}, "ground_state": {"method": "r²SCAN", "program": "dft", "energy_above_hull_meV_per_atom": 43, "magnetic_order": "none"}, "notes_on_the_results": {"notes": ["The bands are r²SCAN's, corrected by a fit to HSE06's own levels at 42 k-points. Near the edges the fit misses a point that is left out of it by about 4 meV, on average.", "The bands have a gap of 4.70 eV, against a gap of 3.75 eV in r²SCAN with spin–orbit coupling.", "Within 0.3 eV of their top, the valence bands have maxima at the zone-boundary point k = (0, 0, 0.5) (one valley), at Γ (one valley, 0.05 eV lower) and at the zone-boundary point k = (0.5, 0, 0) (one valley, 0.21 eV lower). Here k is in the reciprocal axes of the conventional cell. Valleys with a barrier of under 15 meV between them count as one. Where two bands cross, the interpolation can make the crossing look like a valley.", "The sums count the calculated bands' states within 1.2 eV of the band edges, with BoltzTraP2's limit on the Fermi function's argument (fd._FD_XMAX) set to 60. For the second set, our script finds the mean squared velocity at each energy in bins of 0.005 meV, on up to eight randomly shifted k-meshes.", "BoltzTraP2 interpolated the bands from 886 k-points that symmetry leaves distinct, and misses further points near the edges by about 1 meV. The crystal's lattice planes lie up to 9.8 Å apart, so each k-point near a band edge was put on a line of 12 across the zone, at right angles to those planes. As a check, the sums were repeated with lines of half as many, and with a Fourier series that is smoother from one line to the next, each time with other random shifts. That changes the given tables of Seebeck coefficients and conductivities by 5% or less, with a coefficient's size taken as at least 86 μV/K and at most 500. Any that it changes by over 5%, or doesn't give, is null, as is an axis's coefficient wherever its conductivity is. So is any mass or power factor that rests on one, or itself changes by over 10%, or whose best doping isn't settled.", "The highest power factor is sought among the dopings of 10¹⁷ to 10²¹ per cm³ that give the coefficient the carriers' own sign, and leave the Fermi level within 0.5 eV of the gap. At 300, 600 and 900 K it is still rising at one of those limits.", "The remaining notes are on the crystal's structure and ground state.", "The crystal lies 43 meV per atom above another structure of this formula, one from Alexandria in space group P4_122."]}, "run_times": {"this_property": ["r²SCAN+SOC single point with band energies, 7 runs (14 atoms, 64 k-points): from 11 s (bands at 12 k-points) to 30 s (bands at 56 k-points) on 16 vCPUs (Intel Xeon), summing to 2.2 min.", "Gaussian-process model of a hybrid's correction to the bands, 3 runs: 2 to 3 s each on 4 vCPUs (AMD EPYC), summing to 7 s.", "HSE06+SOC single point with band energies, 2 runs (14 atoms, 30 k-points, light settings): 34 s (bands at 18 k-points) and 63 s (bands at 12 k-points) on 16 vCPUs.", "r²SCAN+SOC single point with band energies, 5 runs (14 atoms, 64 k-points): from 39 s to 79 s (both of those: bands at 114 k-points) on 16 vCPUs (Intel Xeon), summing to 5.6 min.", "BoltzTraP2, band interpolation and Boltzmann transport, 3 runs (14 atoms, 14 bands): from 30 s (886 irreducible k-points) to 36 s (586 irreducible k-points) on 4 vCPUs (AMD EPYC), summing to 1.7 min.", "BoltzTraP2, band interpolation and search for valleys (14 atoms, 14 bands, 323 irreducible k-points): 5 s on 4 vCPUs (AMD EPYC).", "Together these used 2.6 vCPU-hours."]}}